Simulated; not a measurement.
{"formula": "Y3Al5O12", "space_group": "Ia-3d", "property": "an insulator's optical gap, which is its quasiparticle gap less the exciton's binding", "method": {"name": "G₀W₀ with the Bethe–Salpeter equation, starting from the crystal as relaxed in r²SCAN", "program": "dft", "as_run": ["Optical gap by G₀W₀ and the Bethe–Salpeter equation, in the DFT code, from r²SCAN's states on its structure from r²SCAN. Spin–orbit coupling, phonons and the ions' screening are left out."], "by_quantity": ["optical gap: G₀W₀ and the Bethe–Salpeter equation, for the lowest exciton, which may be dark or indirect"], "in_general": "The lowest singlet exciton's binding energy is taken off G₀W₀'s gap from r²SCAN, which copper can make 1 eV too low. Spin–orbit coupling, phonons and the ions' screening are left out. The result missed 45 measured optical gaps above 3 eV by 0.4 eV on average, against HSE06's 0.8. It was 0.3 eV too high in d⁰ and f⁰ oxides under 5 eV, probably partly because our basis is incomplete, and averaged 0.3 too low above 5 eV. The DFT code calculates the quasiparticle levels and solves the equation. Our own scripts extrapolate both in k-points and basis, subtract the binding from the gap, and use the Wannier–Mott formula for an exciton that is too wide.", "caveats": ["No parameter was fitted to measurement, but r²SCAN is G₀W₀'s usual start here because it came nearest to measured gaps in tests, which may have included this crystal."]}, "notes": ["Optical gap by G₀W₀ and the Bethe–Salpeter equation, in the DFT code, from r²SCAN's states on its structure from r²SCAN. Spin–orbit coupling, phonons and the ions' screening are left out."], "structure": {"cell": {"a": 12.01}, "sites": [["Y", "24c", 0.125, 0, 0.25], ["Al", "16a", 0, 0, 0], ["Al", "24d", 0.375, 0, 0.25], ["O", "96h", 0.0307, 0.0504, 0.6489]], "relaxed_in": "r²SCAN", "starting_structure": "a measured one from the Crystallography Open Database"}, "values": {"optical_gap_by_G₀W₀_and_the_Bethe–Salpeter_equation_in_eV": 6.63, "energy_of_the_lowest_direct_exciton_by_G₀W₀_and_the_Bethe–Salpeter_equation_in_eV": 6.63, "excess_of_the_least_direct_gap_over_the_band_gap_by_G₀W₀_before_the_exciton_in_eV": 0, "binding_energy_of_the_exciton_that_the_optical_gap_counts_in_eV": 0.79, "band_gap_by_G₀W₀_before_the_exciton_in_eV": 7.42, "is_found_to_have_a_dark_or_weak_lowest_exciton_with_no_bright_line_within_0.4_eV_(counted_as_no_if_its_brightness_isn't_calculated)": false}, "notes_on_the_results": {"notes": ["Band gap by G₀W₀: 7.42 eV, direct, at Γ.", "On r²SCAN's bands, all moved by one shift, the equation binds the lowest singlet exciton by 0.84 eV below the least direct gap, with an electronic permittivity of 3.14 in the random-phase approximation, after numerical corrections to the 0.83 and 0.80 eV that meshes of 8 and 27 k-points give. On G₀W₀'s own levels, by a run on a coarse mesh, that becomes 0.79 eV.", "The lowest singlet (3 states alike) is dark, with an oscillator strength under 0.0001 per nm³. It sets the optical gap all the same, since it can still absorb a little, by itself or with a phonon. The first bright line lies about 43 meV above it.", "Optical gap: 6.63 eV, with a numerical error of about 0.11 eV."], "on_the_method": {"uncertainty_of_the_calculation": {"optical gap": "0.11 eV"}}}, "run_times": {"this_calculation": ["G₀W₀@r²SCAN quasiparticle energies with their ground state, 3 runs (80 atoms): from 26 s (1 k-point, 2,207 bands, 100 eV screening cutoff) to 85 s (2 k-points, 2,207 bands, 100 eV screening cutoff) on 16 vCPUs, summing to 2.6 min.", "G₀W₀@r²SCAN quasiparticle energies with their ground state, 3 runs (80 atoms): from 76 s (1 k-point, 4,489 bands, 165 eV screening cutoff) to 5.2 min (1 k-point, 8,567 bands, 260 eV screening cutoff) on 60 vCPUs (AMD EPYC), summing to 7.8 min.", "r²SCAN single point with band energies, 2 runs (80 atoms, 4×4×4 k-mesh): 32 s (bands at 4 k-points) and 37 s (bands at 53 k-points) on 16 vCPUs.", "r²SCAN DFPT permittivity and Born charges with their ground state (80 atoms, 3×3×3 k-mesh): 2.3 min on 16 vCPUs (AMD EPYC).", "BSE@r²SCAN singlet and triplet excitons with their ground state and RPA screening, 2 runs (80 atoms, 2×2×2 k-mesh, 120 valence and 12 conduction bands, 696 empty bands in the screening, 50 eV screening cutoff): 1.9 to 6.1 min each on 16 vCPUs.", "BSE@r²SCAN singlet and triplet excitons with their ground state and RPA screening, 2 runs (80 atoms): 5.8 min (3×3×3 k-mesh, 120 valence and 12 conduction bands, 696 empty bands in the screening, 50 eV screening cutoff) and 9.5 min (2×2×2 k-mesh, 144 valence and 47 conduction bands, 2,270 empty bands in the screening, 110 eV screening cutoff) on 32 vCPUs.", "BSE@G₀W₀@r²SCAN singlet exciton with its quasiparticle energies and ground state (80 atoms, 2×2×2 k-mesh, 120 valence and 12 conduction bands, 1,967 empty bands in the screening, 100 eV screening cutoff): 59 min on 16 vCPUs (Intel Xeon).", "Together these used 35 vCPU-hours."]}}